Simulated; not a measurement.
{"formula": "Ba2PtAg2", "space_group": "C2/m", "property": "optical response and colour of a metal", "method": {"name": "r²SCAN", "program": "dft", "known_error": "In our tests on 21 metals, its reflectance near 633 nm missed the measured one by 4 percentage points in the median, but by 19 to 28 in copper, TiN and AuAl₂, and in an earlier test by 38 in VN."}, "notes": ["The spectrum is that of independent particles, without local fields or spin–orbit coupling. The free electrons' damping isn't calculated, but taken as 0.1 eV. The transitions between bands are smeared by 0.1 eV, and their lifetimes, which would smooth peaks and dips, are left out.", "A reflectance is a flat surface's at normal incidence, and the colour is that of its mirror reflection in daylight. They and ε are means over polarisations. The film is free-standing and has that mean ε, and the sunlight is AM1.5G. The sphere is far smaller than the wavelength, and a value for a range is a mean over photon energy.", "r²SCAN puts the filled d bands of Ag too high, so any transitions from them begin too low, in a true metal by some tenths of an eV.", "The lowest plasmon is taken as the first energy at which ε₁ rises through zero with an ε₂ under 2, or under 5 if that zero is sharp."], "structure": {"cell": {"a": 12.037, "b": 4.581, "c": 12.631, "beta": 117.69}, "sites": [["Ba", "4i", 0.0857, 0, 0.3801], ["Ba", "4i", 0.299, 0, 0.8656], ["Pt", "4i", 0.4275, 0, 0.1893], ["Ag", "4i", 0.0392, 0, 0.9145], ["Ag", "4i", 0.3801, 0, 0.384]], "relaxed_in": "r²SCAN", "starting_structure": "a calculated one from the Alexandria database"}, "values": {"unscreened_plasma_energy_of_free_electrons_eV": 2.8, "least_unscreened_plasma_energy_over_polarisations_eV": 2.45, "polarisation_of_plasmon_and_onset": "in the direction in which the crystal conducts best", "lowest_plasmon_eV": null, "interband_onset_eV": null, "reflectance_percent": {"450 nm": 39, "550 nm": 42, "633 nm": 44, "650 nm": 43}, "permittivity_at_633_nm": {"ε1": 1.2, "ε2": 12}, "interband_ε2": {"0.5 eV": 25, "0.75 eV": 26, "1 eV": 19, "1.25 eV": 15, "1.5 eV": 14, "2 eV": 12, "3 eV": 8.4, "5 eV": 3.5}, "colour_CIELAB": {"L*": 71, "a*": 2, "b*": 3, "C*": 4}, "sunlight_absorbed_by_an_opaque_piece_percent": 53, "daylight_through_a_10_nm_film_percent": 41, "width_of_hyperbolic_range_eV": 0.0, "absorption_of_a_small_sphere_in_water_um2_per_um3": {"400 to 700 nm": 22, "700 to 1350 nm": 8.6}, "mean_interband_ε2_from_800_to_2500_nm": 20}, "ground_state": {"method": "r²SCAN", "program": "dft", "energy_above_hull_meV_per_atom": 62, "magnetic_order": "none"}, "notes_on_the_results": {"notes": ["The free electrons' plasma energy is 2.80 eV (3.3 at 5° from c, 2.6 along b and 2.5 nearly perpendicular to the bc plane). The plasmon is given for light polarised in the direction in which the crystal conducts best. That polarisation's ε₁ first rises through zero at 5.42 eV, but with an ε₂ of 2.7 that is too damped to count as a plasmon. With such a loss a zero counts only if its width is under a fifth of its energy, and this one's width is more than that energy. That polarisation has no plasmon up to 20 eV.", "For light polarised in the direction in which the crystal conducts best, the ε₂ of the transitions between bands is already over 1 at 0.3 eV, the lowest energy that is looked at, so no onset is given.", "At 633 nm, by axis, ε is −2.7 + 11i at 7° from c, 1.4 + 14i along b and 4.8 + 9.2i nearly perpendicular to the bc plane. Depending on the polarisation, the reflectance runs from 35 to 49%, a contrast of 15 points by the unrounded values.", "The absorption of a small sphere of it in water has no strong, clear peak between 0.5 and 5 eV, but rises to 81 μm² per μm³ by 5 eV. The sphere's plasmon needs ε₁ near −3.5 and a small ε₂.", "From 0.58 eV to 4.16 eV, ε₁ is negative for one polarisation and positive for another, and that is the widest of several such stretches. But to count as hyperbolic it has to be larger in size than ε₂ in both, and no such range is 0.05 eV wide. Within that stretch it comes nearest at 1.72 eV, where ε is −4.6 + 13i at 6° from c and 4.9 + 8.4i nearly perpendicular to the bc plane."]}, "run_times": {"this_property": ["r²SCAN single point with independent-particle optics (10 atoms, 240 k-points, 190 bands, k·p interpolation between the k-points): 82 s on 16 vCPUs (AMD EPYC)."]}}